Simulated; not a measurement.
{"formula": "Na2O", "space_group": "Fm-3m", "property": "relaxed structure and ground state", "method": {"name": "r²SCAN0", "program": "dft", "in_general": "The crystal is relaxed with density functional theory in a plane-wave PAW code, using r²SCAN0, a hybrid of r²SCAN with a quarter of exact exchange, with spin. DFT starts from a learned potential's guess (PET-MAD or PET-OMat) where that lies near the starting structure, and from the starting structure too where the guess goes far. A few collinear magnetic orders are tried wherever a moment survives, and the relaxation keeps the starting symmetry unless such an order lowers it. All this is at 0 K, for perfectly ordered crystals, without zero-point energy, spin–orbit coupling, a Hubbard U or long-range dispersion forces. Here r²SCAN relaxes each crystal first and searches its magnetic orders. r²SCAN0 then relaxes it again on a coarser k-mesh, and its energy is corrected to the usual mesh by the change that r²SCAN shows between the two. In HSE06, where we tested it, that leaves an error of about 2 meV per atom in an insulator, and up to 20 in a metal. Where both functionals give a crystal no moments and a gap of over 0.15 eV, and r²SCAN shows that the coarser mesh displaces its structure, that is corrected in the same way."}, "structure": {"cell": {"a": 5.455}, "sites": [["Na", "8c", 0.25, 0.25, 0.25], ["O", "4a", 0, 0, 0]], "relaxed_in": "r²SCAN0", "starting_structure": "a measured one from the Crystallography Open Database", "before_relaxation": {"space_group": "Fm-3m", "cell": {"a": 5.55}, "sites": [["Na", "8c", 0.25, 0.25, 0.25], ["O", "4a", 0, 0, 0]]}}, "values": {"volume_Å3_per_atom": 13.53, "density_g_per_cm3": 2.54, "formation_energy_eV_per_atom": -1.332, "band_gap_eV": 4.65, "least_direct_gap_eV": 4.65, "magnetic_order": "none"}, "measured": ["Measured at an unlisted temperature: a = 5.550 Å (Zintl et al., Zeitschrift für Elektrochemie und angewandte physikalische Chemie 40, 588, 1934; COD 1010876). Cells that old were often given in kX units, and so may be 0.2% too short. The relaxed volume is 5.0% smaller."], "notes_on_the_results": {"notes": ["Relaxed Na₂O: space group Fm-3m, 3 atoms in the primitive cell, 13.53 Å³ per atom, 2.54 g/cm³", "Neighbours: Na has 4 O at 2.36 Å [NaO₄ tetrahedron]. O has 8 Na at 2.36 Å [ONa₈ cube]. The shortest Na–Na distance is 2.73 Å.", "Formation energy: −1.332 eV per atom, from bcc Na (space group Im-3m) and O₂ molecules.", "Magnetism: no moments.", "r²SCAN had relaxed the crystal to 13.85 Å³ per atom.", "Band gap (r²SCAN0): 4.65 eV, direct, at Γ. The valence bands are as high at a point near k = (0.25, 0.25, 0), to within 0.01 eV. On this structure r²SCAN's gap is 2.72 eV, and its least direct gap is 2.73 eV. Here k is in the reciprocal axes of the conventional cell."]}, "run_times": {"this_calculation": ["r²SCAN single point, 4 runs (3 atoms): from 3 s (5×5×5 k-mesh) to 5 s (6×6×6 k-mesh, spin-polarised) on 4 vCPUs (AMD EPYC), summing to 16 s.", "r²SCAN relaxation (3 atoms, 6×6×6 k-mesh, 4 steps): 4 s on 4 vCPUs (AMD EPYC).", "r²SCAN0 relaxation (3 atoms, 5×5×5 k-mesh, 4 steps): 10 s on 16 vCPUs (Intel Xeon).", "r²SCAN single point with band energies, 2 runs (3 atoms, 6×6×6 k-mesh): 3 s (bands at 13 k-points) and 4 s (bands at 69 k-points) on 4 vCPUs (AMD EPYC).", "r²SCAN0 single point with band energies (3 atoms, 6×6×6 k-mesh, bands at 1 k-point): 4 s on 16 vCPUs (AMD EPYC).", "Together these used 5.5 vCPU-minutes."]}}